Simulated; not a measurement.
{"formula": "Ba2TbSbO6", "space_group": "Fm-3m", "property": "electric field gradients and quadrupole couplings", "method": {"name": "r²SCAN", "program": "our DFT code", "known_error": "In our tests on 74 crystals, 83 quadrupole couplings of various elements lay typically 10% from the measured ones, and within 25% four times in five, though small ones can be far off."}, "notes": ["The gradients are for atoms at rest. Vzz is the tensor's principal value of largest size. A coupling is the size of eQVzz/h, for the isotope's tabulated quadrupole moment Q (Stone, IAEA, INDC(NDS)-0833, 2021).", "Spin–orbit coupling is left out, which can move the gradients at and beside Sb. In our tests it moved some heavy elements' by next to nothing, and Bi's in Bi₂Se₃ by over half.", "Any hyperfine field from the 4f moments of Tb is left out.", "The remaining notes are on the crystal's structure and ground state.", "Tb is calculated as trivalent, with its 4f electrons held in the core, so their moment and levels are left out. Its PAW file is pslibrary's, regenerated with an added f projector that was set by agreement with VASP.", "The gap in r²SCAN is usually too narrow, but the 4f levels that are left out, above all Pr's and Tb's, can really lie inside a wide gap, and make the real one narrower still.", "The ground state's values with spin–orbit coupling are our DFT code's without it, plus the changes that VASP finds in r²SCAN, since our DFT code can't add it with our PAW files that hold 4f electrons in the core."], "values": {"sites": {"Ba": {"Vzz_1e21_V_per_m2": 0.0}, "Tb": {"Vzz_1e21_V_per_m2": 0.0}, "Sb": {"Vzz_1e21_V_per_m2": 0.0}, "O": {"Vzz_1e21_V_per_m2": 6.35, "asymmetry": 0.0, "Vzz_axis": "along ⟨100⟩ (towards a neighbouring Sb)", "isotope": "17O", "quadrupole_coupling_size_MHz": 3.93, "highest_NQR_line_MHz": 1.18}}}, "structure": {"cell": {"a": 8.458}, "sites": [["Ba", "8c", 0.25, 0.25, 0.25], ["Tb", "4a", 0, 0, 0], ["Sb", "4b", 0.5, 0.5, 0.5], ["O", "24e", 0.2646, 0, 0]], "relaxed_in": "r²SCAN", "starting_structure": "a measured one from the Crystallography Open Database"}, "ground_state": {"method": "r²SCAN", "program": "our DFT code", "energy_above_hull_meV_per_atom": 0, "magnetic_order_without_4f_moments": "none"}, "notes_on_the_results": {"notes": ["Among the atoms of O, Vzz lies along 3 different directions.", "By Löwdin's projections, O's p orbital along the axis of Vzz holds 1.56 electrons, and the two across it 1.74 each on average. These counts move charge from anions to cations, so they compare only between sites with like neighbours, and to about 0.03 electron. In our tests an imbalance of under 0.2 electron followed the gradient poorly."]}, "run_times": {"this_property": ["Our DFT code, r²SCAN single point with electric field gradients (10 atoms, 7×7×7 k-mesh): 5 s on 4 vCPUs (AMD EPYC).", "Our DFT code, r²SCAN single point (10 atoms, 7×7×7 k-mesh): 7 s on 4 vCPUs (AMD EPYC).", "Together these used 48 vCPU-seconds."]}}